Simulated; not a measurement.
{"formula": "Ti2SbSe6", "space_group": "C2/m", "property": "one free layer's structure and bands, and the energy to peel it off the crystal", "method": {"name": "r²SCAN+rVV10", "program": "dft", "known_error": "In our tests its exfoliation energies lay within the wide scatter of measurements for three crystals and 35% under the one measurement for a fourth, and of gapless layers only graphene has been compared, whose work function it put 0.3 eV too low."}, "notes": ["The layer's values leave out spin–orbit coupling.", "The shortest contact between the crystal's layers is Se–Se.", "The layer was relaxed with about 14 Å of vacuum between its images, keeping its symmetry, and wasn't tested for distortions or unstable vibrations. Its cell is converged to about 0.3% by its stress, with any steps made between relaxations in fixed cells.", "The space group and the ground state are the bulk crystal's, as are the sizes of the errors in the later notes, though their warnings about the method hold for the layer too."], "caution": "Some of these results are doubtful; see the notes after them.", "structure": {"free_layer": {"layer_group_in_its_standard_setting": "c2/m11", "cell": {"a": 3.63, "b": 9.814, "gamma": 100.66}, "columns": ["element", "x", "y", "height_Å"], "atoms": [["Ti", 0.3265, 0.653, -0.017], ["Ti", 0.6735, 0.347, 0.017], ["Sb", 0.0, 0.0, 0.0], ["Se", 0.5654, 0.1309, -1.559], ["Se", 0.2232, 0.4465, -1.542], ["Se", 0.8821, 0.7641, -1.49], ["Se", 0.1179, 0.2359, 1.49], ["Se", 0.7768, 0.5535, 1.542], ["Se", 0.4346, 0.8691, 1.559]], "relaxed_in": "r²SCAN+rVV10"}, "bulk_crystal": {"cell": {"a": 16.59, "b": 3.631, "c": 7.496, "beta": 104.73}, "sites": [["Ti", "4i", 0.326, 0, 0.6539], ["Sb", "2a", 0, 0, 0], ["Se", "4i", 0.1699, 0, 0.1014], ["Se", "4i", 0.17, 0, 0.5882], ["Se", "4i", 0.4891, 0, 0.7265]], "relaxed_in": "r²SCAN+rVV10", "starting_structure": "a calculated one from the Alexandria database"}}, "values": {"exfoliation_energy_meV_per_Å2": 18.1, "exfoliation_energy_meV_per_atom": 71, "exfoliation_energy_from_a_better_stacking_meV_per_Å2": 19.9, "layer_band_gap_eV": 0.0, "layer_states_at_fermi_level_per_eV_per_atom": 0.21, "layer_work_function_eV": 5.64, "layer_magnetic_order": "none", "layer_thickness_between_outermost_nuclei_Å": 3.12, "layer_strain_when_freed_percent": {"least": -0.2, "greatest": 0.0}, "layer_spacing_in_the_crystal_Å": 6.22, "shortest_contact_between_layers_Å": 3.51}, "ground_state": {"method": "r²SCAN+rVV10", "program": "dft", "energy_above_hull_meV_per_atom": 35, "magnetic_order": "none"}, "notes_on_the_results": {"notes": ["By an estimate from runs of rigid layers, the crystal would gain 1.8 meV/Å² by sliding its layers to another stacking."]}, "run_times": {"this_property": ["r²SCAN+rVV10 single point, 13 runs (9 atoms): from 11 s (90 k-points, cell with vacuum) to 46 s (990 k-points) on 16 vCPUs, summing to 6.4 min.", "r²SCAN+rVV10 relaxation in a fixed cell, 5 runs (9 atoms, 90 k-points, cell with vacuum): from 17 s (4 steps) to 21 s (5 steps) on 16 vCPUs (AMD EPYC), summing to 92 s.", "r²SCAN+rVV10 single point with band energies (9 atoms, 90 k-points, bands at 123 k-points, cell with vacuum): 23 s on 16 vCPUs (AMD EPYC).", "Together these used 2.2 vCPU-hours."]}}